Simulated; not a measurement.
{"formula": "Na2BaPbBr6", "space_group": "R3", "property": "effective masses", "method": {"name": "r²SCAN+rVV10 without spin–orbit coupling or phonons, as the bare bands' conductivity masses, averaged over each edge's carriers at 300 K", "program": "The DFT code and BoltzTraP2 26.3.1"}, "notes": ["A carrier's mass is the harmonic mean over directions.", "The distance to the next band is the least at one k-point, among the states within 0.1 eV of the edge.", "Spin–orbit coupling on its heavy atoms can change the masses markedly.", "Coordinates of k are in the reciprocal axes of the conventional cell.", "The remaining notes are on the crystal's structure and ground state.", "Without spin–orbit coupling, the gap in r²SCAN+rVV10 of a halide of Tl or Pb is typically about 10% too narrow.", "With spin–orbit coupling a gap in r²SCAN+rVV10 is usually too narrow, so it needn't be nearer the real one than the gap without."], "caution": "Some of these results are doubtful; see the notes after them.", "structure": {"cell": {"a": 7.643, "c": 19.877}, "sites": [["Na", "3a", 0, 0, 0], ["Na", "3a", 0, 0, 0.493], ["Ba", "3a", 0, 0, 0.2055], ["Pb", "3a", 0, 0, 0.6949], ["Br", "9b", 0.024, 0.3178, 0.0905], ["Br", "9b", 0.0182, 0.6167, 0.2588]], "relaxed_in": "r²SCAN+rVV10", "starting_structure": "a calculated one from the Alexandria database"}, "values": {"electron_mass_mₑ": 1.3, "electron_masses_by_direction_mₑ": {"in the ab plane": 1.1, "along c": 1.7}, "electron_density_of_states_mass_mₑ": 1.2, "effective_density_of_conduction_states_at_300_K_per_cm3": 3.4e+19, "conduction_bottom_at": "zone-boundary point k = (0, 0, 1.5)", "distance_to_the_next_conduction_band_eV": 0.44, "hole_mass_mₑ": 3.2, "hole_masses_by_direction_mₑ": {"in the ab plane": 3.2, "along c": 3.3}, "hole_density_of_states_mass_mₑ": 7.0, "effective_density_of_valence_states_at_300_K_per_cm3": 4.7e+20, "valence_top_at": "near k = (0.14, 0.14, 0)", "distance_to_the_next_valence_band_eV": 0.46}, "ground_state": {"method": "r²SCAN+rVV10", "program": "dft", "energy_above_hull_meV_per_atom": 57, "magnetic_order": "none"}, "notes_on_the_results": {"on_the_method": {"known_error": "We have no test on bands as narrow as its holes', whose masses depend strongly on the functional, and whose real carriers often hop as small polarons."}}, "run_times": {"this_property": ["r²SCAN+rVV10 single point with band energies, 3 runs (10 atoms, 3×3×3 k-mesh): from 13 s (bands at 1 k-point) to 29 s (bands at 31 k-points) on 4 vCPUs (Intel Xeon), summing to 71 s.", "r²SCAN+rVV10 single point with band energies, 3 runs (10 atoms, 3×3×3 k-mesh): from 8 s (bands at 260 k-points) to 32 s (bands at 320 k-points) on 16 vCPUs, summing to 56 s.", "BoltzTraP2, band interpolation and Boltzmann transport (10 atoms, 3 bands, 286 irreducible k-points): 5 s on 4 vCPUs (AMD EPYC).", "Together these used 20 vCPU-minutes."]}}